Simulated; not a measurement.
{"formula": "CdCl2", "space_group": "R-3m", "property": "the optical frequencies, with the atoms that move in each", "method": {"name": "lattice dynamics at Γ, starting from the crystal as relaxed in optB88-vdW", "program": "VASP 6.6.1", "run_in": "optB88-vdW", "as_run": ["VASP calculated the vibrations at Γ from displacements in optB88-vdW, for the relaxed crystal."], "in_general": "The harmonic frequencies at the zone centre of the primitive cell are calculated in the ground state's own method and magnetic order, for a metal or an insulator. They leave out the longitudinal shift, anharmonicity and the rest of the zone, so they can't show that a crystal is stable. Against 15 or more crystals' measurements, r²SCAN's and HSE06's highest frequency was typically 2 or 3% off, more if soft. Our DFT code gives the force constants, or VASP the forces on displaced atoms, from which our own scripts take them. The scripts impose the crystal's symmetry and the acoustic sum rule, and find the modes."}, "notes": ["VASP calculated the vibrations at Γ from displacements in optB88-vdW, for the relaxed crystal."], "values": {"lowest_optical_vibration_at_Γ_in_cm⁻¹": 126, "highest_vibration_at_Γ_without_the_longitudinal_shift_in_cm⁻¹": 223}, "structure": {"cell": {"a": 3.867, "c": 17.469}, "sites": [["Cd", "3a", 0, 0, 0], ["Cl", "6c", 0, 0, 0.2504]], "relaxed_in": "optB88-vdW", "starting_structure": "a measured one from the Crystallography Open Database"}, "notes_on_the_results": {"notes": ["Optical vibrations at Γ in cm⁻¹, each with the element that has the largest share of its kinetic energy: 126 (×2, 100% Cl), 147 (×2, 61% Cl), 200 (61% Cl), 223 (100% Cl). In a polar crystal these are the transverse frequencies.", "Each element's frequency in cm⁻¹, if one of its atoms moved in every primitive cell, all in step, with the other atoms held, as a root mean square over sites and directions: Cd 103 and Cl 148. That leaves out the forces between an atom and its own copies, the nearest 3.9 Å away, so an atom that moved alone could be far faster. The root mean square of all the frequencies at Γ, with the three acoustic ones as zero, is 135 cm⁻¹."]}, "run_times": {"this_calculation": ["VASP, optB88-vdW forces in one displaced cell for Γ phonons, 3 runs (3 atoms, 108 k-points): 25 to 35 s each on 16 vCPUs, summing to 89 s."]}}